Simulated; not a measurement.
{"series": "Hyperfine couplings: added H atoms in amorphous In–Ga–Zn oxide (In:Ga:Zn = 1:2:1)", "what_changes": "the site", "about": "These values are gathered from the members' own records, and the series may have further members that aren't given here. A pair of members is compared in the methods that have both. The methods disagree on it if two put it in opposite orders, each by more than any stated margin, and it's otherwise too close to tell if one is within that margin. Signs are counted likewise. A percentage is null where the mean size is within the margin. Agreement between methods doesn't show that they're right.", "quantities": [{"quantity": "the standard deviation of the whole ESR pattern at charge 0 (with a neutral H atom or a hole on O), in mT", "methods_and_checks": ["Plane-wave PAW DFT in VASP 6.6.1, with the potentials In_d, Ga_d_GW, Zn, O and H, at 450 eV, in a periodic amorphous cell of about 72 metal atoms, made self-consistent at the one k-point (¼, ¼, ¼). Each run begins with a rough one in PBEsol, which in a charged cell gives a BRMIX warning, as it starts from neutral atoms. Every run is a single point at a structure that r²SCAN relaxed in our DFT code, in a cell that a learned potential had quenched. A defect's structure is a minimum from a search about one site. It needn't be the lowest there, nor its charge the stable one. The cell has one defect for about 100 O, and a uniform background cancels any charge. Its O are matched to the perfect film's by the least movement, which also names any vacant site, and a distance from the defect is from the nearest of that site and its H. r²SCAN and LAK are meta-GGAs, and HSE06 is a screened hybrid. A hyperfine coupling, as ESR or ENDOR sees it, is between the cell's one unpaired electron and a nucleus, with the atoms at rest, scalar relativity and no spin–orbit coupling. It has an isotropic (Fermi contact) part and a dipolar one, and its principal values include both. The core's polarisation is included for O, and left out for the metals. The nuclear g-factors are 5.586 for ¹H, −0.758 for ¹⁷O, 1.231 for ¹¹⁵In, 1.344 for ⁶⁹Ga and 0.350 for ⁶⁷Zn, from PySCF's table. An atom's spin is that within its own sphere, so the atoms' spins add up to less than one, and H's small sphere holds only about 37% of a neutral H atom's. The spread is the share of the atoms over which the spin lies, by the participation ratio of their spins' sizes. The pattern's standard deviation is that in field of all the ESR lines together, resolved splittings included, from the couplings of all the cell's In, Ga and H, taken as those isotopes, over all directions, at a g of 2 and in a much greater field. It isn't one line's width, and where one nucleus gives most of it, ESR may see separate lines. In, Ga and Zn count as bonded to O within 2.65, 2.35 and 2.5 Å, and to H within 2.45, 2.2 and 2.25, and H to O within 1.3. Such a form is almost never the stable one, and many sites have none. Of about 2,100, 99% lay over the mean of the two neighbouring charges in HSE06, and a neutral H atom by 1.7 to 3.2 eV. In eight small radicals in r²SCAN, each element's largest principal values were on average within 3% of those of PySCF with all electrons. In another, whose spin lies in a p orbital of O, r²SCAN's isotropic part there was 50% too large, and HSE06's 4%. At a Zn with spin in its d shell, the core's term that is left out can exceed the isotropic coupling. In six defects' cells in r²SCAN, four k-points moved the largest isotropic coupling by at most 3%, though in three the gap closed, so a larger cell, which wasn't tried, might not hold the electron so. LAK's and HSE06's values are at r²SCAN's structure, and would differ at their own. No second code has repeated a film. Against the largest principal values at ten nuclei, of interstitial Zn in ZnSe, H in CaF₂, muonium in MgO and the radicals ZnH, GaO and InO, HSE06's median miss was 5%, with eight within 30%, which passes our bars of 15% and three quarters. r²SCAN's was 5%, and LAK's 6%. But the only Ga and In among them, in GaO and InO, were 46 and 68% too small in HSE06, 30 and 44% in r²SCAN, and 10 and 12% in LAK. We found no measured coupling of a vacancy, or in a film."], "members": [{"member": "cell 2, site 80", "note": "Its form relaxes to another structure in HSE06, and ionises."}, {"member": "cell 2, site 98"}, {"member": "cell 3, site 118", "r²SCAN": 28.3, "LAK": 27.9, "HSE06": 27.2}, {"member": "cell 3, site 125"}, {"member": "cell 4, site 139", "note": "Its form relaxes to another structure in HSE06."}, {"member": "cell 4, site 84", "r²SCAN": 20.5, "LAK": 21.1, "HSE06": 21.6}, {"member": "cell 5, site 163"}, {"member": "cell 6, site 161", "note": "Its form relaxes to another structure in HSE06.", "r²SCAN": 20.9, "LAK": 20.8, "HSE06": 21.4}, {"member": "cell 8, site 113", "note": "Its form relaxes to another structure in HSE06."}]}, {"quantity": "¹H's isotropic coupling at an H that isn't a hydroxyl's at charge 0 (with a neutral H atom or a hole on O), in MHz", "methods_and_checks": ["Plane-wave PAW DFT in VASP 6.6.1, with the potentials In_d, Ga_d_GW, Zn, O and H, at 450 eV, in a periodic amorphous cell of about 72 metal atoms, made self-consistent at the one k-point (¼, ¼, ¼). Each run begins with a rough one in PBEsol, which in a charged cell gives a BRMIX warning, as it starts from neutral atoms. Every run is a single point at a structure that r²SCAN relaxed in our DFT code, in a cell that a learned potential had quenched. A defect's structure is a minimum from a search about one site. It needn't be the lowest there, nor its charge the stable one. The cell has one defect for about 100 O, and a uniform background cancels any charge. Its O are matched to the perfect film's by the least movement, which also names any vacant site, and a distance from the defect is from the nearest of that site and its H. r²SCAN and LAK are meta-GGAs, and HSE06 is a screened hybrid. A hyperfine coupling, as ESR or ENDOR sees it, is between the cell's one unpaired electron and a nucleus, with the atoms at rest, scalar relativity and no spin–orbit coupling. It has an isotropic (Fermi contact) part and a dipolar one, and its principal values include both. The core's polarisation is included for O, and left out for the metals. The nuclear g-factors are 5.586 for ¹H, −0.758 for ¹⁷O, 1.231 for ¹¹⁵In, 1.344 for ⁶⁹Ga and 0.350 for ⁶⁷Zn, from PySCF's table. An atom's spin is that within its own sphere, so the atoms' spins add up to less than one, and H's small sphere holds only about 37% of a neutral H atom's. The spread is the share of the atoms over which the spin lies, by the participation ratio of their spins' sizes. The pattern's standard deviation is that in field of all the ESR lines together, resolved splittings included, from the couplings of all the cell's In, Ga and H, taken as those isotopes, over all directions, at a g of 2 and in a much greater field. It isn't one line's width, and where one nucleus gives most of it, ESR may see separate lines. In, Ga and Zn count as bonded to O within 2.65, 2.35 and 2.5 Å, and to H within 2.45, 2.2 and 2.25, and H to O within 1.3. Such a form is almost never the stable one, and many sites have none. Of about 2,100, 99% lay over the mean of the two neighbouring charges in HSE06, and a neutral H atom by 1.7 to 3.2 eV. In eight small radicals in r²SCAN, each element's largest principal values were on average within 3% of those of PySCF with all electrons. In another, whose spin lies in a p orbital of O, r²SCAN's isotropic part there was 50% too large, and HSE06's 4%. At a Zn with spin in its d shell, the core's term that is left out can exceed the isotropic coupling. In six defects' cells in r²SCAN, four k-points moved the largest isotropic coupling by at most 3%, though in three the gap closed, so a larger cell, which wasn't tried, might not hold the electron so. LAK's and HSE06's values are at r²SCAN's structure, and would differ at their own. No second code has repeated a film. Against the largest principal values at ten nuclei, of interstitial Zn in ZnSe, H in CaF₂, muonium in MgO and the radicals ZnH, GaO and InO, HSE06's median miss was 5%, with eight within 30%, which passes our bars of 15% and three quarters. r²SCAN's was 5%, and LAK's 6%. But the only Ga and In among them, in GaO and InO, were 46 and 68% too small in HSE06, 30 and 44% in r²SCAN, and 10 and 12% in LAK. We found no measured coupling of a vacancy, or in a film."], "members": [{"note": "Its form relaxes to another structure in HSE06, and ionises."}, {"r²SCAN": 1257.0, "LAK": 1268.0, "HSE06": 1263.0}, {"note": "Its form relaxes to another structure in HSE06."}, {"r²SCAN": 946.0, "LAK": 939.0, "HSE06": 986.0}, {"note": "Its form relaxes to another structure in HSE06.", "r²SCAN": 1162.0, "LAK": 1155.0, "HSE06": 1192.0}, {"note": "Its form relaxes to another structure in HSE06."}]}, {"quantity": "⁶⁷Zn's isotropic coupling at the metal with the most spin at charge 0 (with a neutral H atom or a hole on O), in MHz", "methods_and_checks": ["Plane-wave PAW DFT in VASP 6.6.1, with the potentials In_d, Ga_d_GW, Zn, O and H, at 450 eV, in a periodic amorphous cell of about 72 metal atoms, made self-consistent at the one k-point (¼, ¼, ¼). Each run begins with a rough one in PBEsol, which in a charged cell gives a BRMIX warning, as it starts from neutral atoms. Every run is a single point at a structure that r²SCAN relaxed in our DFT code, in a cell that a learned potential had quenched. A defect's structure is a minimum from a search about one site. It needn't be the lowest there, nor its charge the stable one. The cell has one defect for about 100 O, and a uniform background cancels any charge. Its O are matched to the perfect film's by the least movement, which also names any vacant site, and a distance from the defect is from the nearest of that site and its H. r²SCAN and LAK are meta-GGAs, and HSE06 is a screened hybrid. A hyperfine coupling, as ESR or ENDOR sees it, is between the cell's one unpaired electron and a nucleus, with the atoms at rest, scalar relativity and no spin–orbit coupling. It has an isotropic (Fermi contact) part and a dipolar one, and its principal values include both. The core's polarisation is included for O, and left out for the metals. The nuclear g-factors are 5.586 for ¹H, −0.758 for ¹⁷O, 1.231 for ¹¹⁵In, 1.344 for ⁶⁹Ga and 0.350 for ⁶⁷Zn, from PySCF's table. An atom's spin is that within its own sphere, so the atoms' spins add up to less than one, and H's small sphere holds only about 37% of a neutral H atom's. The spread is the share of the atoms over which the spin lies, by the participation ratio of their spins' sizes. The pattern's standard deviation is that in field of all the ESR lines together, resolved splittings included, from the couplings of all the cell's In, Ga and H, taken as those isotopes, over all directions, at a g of 2 and in a much greater field. It isn't one line's width, and where one nucleus gives most of it, ESR may see separate lines. In, Ga and Zn count as bonded to O within 2.65, 2.35 and 2.5 Å, and to H within 2.45, 2.2 and 2.25, and H to O within 1.3. Such a form is almost never the stable one, and many sites have none. Of about 2,100, 99% lay over the mean of the two neighbouring charges in HSE06, and a neutral H atom by 1.7 to 3.2 eV. In eight small radicals in r²SCAN, each element's largest principal values were on average within 3% of those of PySCF with all electrons. In another, whose spin lies in a p orbital of O, r²SCAN's isotropic part there was 50% too large, and HSE06's 4%. At a Zn with spin in its d shell, the core's term that is left out can exceed the isotropic coupling. In six defects' cells in r²SCAN, four k-points moved the largest isotropic coupling by at most 3%, though in three the gap closed, so a larger cell, which wasn't tried, might not hold the electron so. LAK's and HSE06's values are at r²SCAN's structure, and would differ at their own. No second code has repeated a film. Against the largest principal values at ten nuclei, of interstitial Zn in ZnSe, H in CaF₂, muonium in MgO and the radicals ZnH, GaO and InO, HSE06's median miss was 5%, with eight within 30%, which passes our bars of 15% and three quarters. r²SCAN's was 5%, and LAK's 6%. But the only Ga and In among them, in GaO and InO, were 46 and 68% too small in HSE06, 30 and 44% in r²SCAN, and 10 and 12% in LAK. We found no measured coupling of a vacancy, or in a film."], "members": [{"member": "cell 2, site 80, Zn 66 (4 O and 1 H)", "note": "Its form relaxes to another structure in HSE06, and ionises.", "r²SCAN": -51.0, "LAK": -53.0, "HSE06": -46.0}, {"member": "cell 2, site 98, Zn 55 (4 O and 1 H)", "r²SCAN": 22.0, "HSE06": 35.0}, {"r²SCAN": -44.0, "LAK": -46.0, "HSE06": -35.0}, {"note": "Its form relaxes to another structure in HSE06.", "r²SCAN": -39.0, "LAK": -47.0, "HSE06": -40.0}, {"r²SCAN": -22.0, "LAK": -24.0, "HSE06": -11.0}, {"member": "cell 6, site 161, Zn 59 (4 O and 1 H)", "note": "Its form relaxes to another structure in HSE06.", "r²SCAN": -41.0, "LAK": -41.0, "HSE06": -36.0}, {"note": "Its form relaxes to another structure in HSE06.", "r²SCAN": -14.0, "HSE06": -7.0}]}]}